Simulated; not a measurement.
{"formula": "SrCaAs2", "space_group": "P-62m", "property": "band gap under pressure", "method": {"name": "r²SCAN+rVV10, from cells of slightly less and more volume with the shape and atoms relaxed, at 0 K", "program": "dft", "known_error": "In our tests of r²SCAN on nine mostly stiff crystals without moments, the gap's dE/d ln V was on average 1.0 eV from the measured one and its dE/dP 7 meV per GPa, though a soft crystal's error per GPa can be many times that."}, "caution": "Some of these results are doubtful; see the notes after them.", "structure": {"cell": {"a": 8.027, "c": 6.083}, "sites": [["Sr", "3f", 0.3544, 0, 0], ["Ca", "3g", 0.6856, 0, 0.5], ["As", "2e", 0, 0, 0.2118], ["As", "4h", "1/3", "2/3", 0.2946]], "relaxed_in": "r²SCAN+rVV10", "starting_structure": "a calculated one, made by putting other elements into a structure from the Materials Project or the Crystallography Open Database and relaxing it with the learned potential PET-OMat"}, "values": {"gap_slope_with_pressure_meV_per_GPa": 4.7, "gap_slope_with_log_volume_eV": -0.23, "least_direct_gap_slope_with_log_volume_eV": 0.09, "hydrostatic_bulk_modulus_GPa": 48.2}, "ground_state": {"method": "r²SCAN+rVV10", "program": "dft", "energy_above_hull_meV_per_atom": 9, "band_gap_eV": 0.34, "magnetic_order": "none"}, "notes_on_the_results": {"notes": ["With 1% less and more volume (steps of 0.01 in ln V), and the shape and atoms relaxed, the pressure changes by +0.49 and −0.47 GPa, which is a bulk modulus of 48.2 GPa. Each 1% of volume changes a by 0.33% and c by 0.33%.", "The r²SCAN+rVV10 gap changes by +2 meV when squeezed and by −3 meV when stretched, so dE/d ln V is −0.23 eV and dE/dP is 4.7 meV per GPa.", "The least direct gap changes by −1 meV when squeezed and by +1 meV when stretched, so its dE/d ln V is 0.09 eV and its dE/dP is −1.9 meV per GPa.", "A slope of under 1 eV in the volume is within the method's error, so even its sign is unsure.", "The remaining notes are on the crystal's structure and ground state.", "The crystal lies 9 meV per atom above another structure of this formula, one from our own calculations in space group P6_3/mmc.", "In r²SCAN+rVV10, a gap as narrow as this crystal's is often half the real one, or less."]}, "run_times": {"this_property": ["r²SCAN+rVV10 relaxation in a fixed cell, 5 runs (12 atoms, 150 k-points): from 12 s (1 step) to 23 s (4 steps) on 16 vCPUs (AMD EPYC), summing to 83 s.", "r²SCAN+rVV10 single point with band energies, 3 runs (12 atoms, 80 k-points, bands at 29 k-points): 10 to 12 s each on 16 vCPUs (AMD EPYC), summing to 34 s.", "Together these used 31 vCPU-minutes."]}}